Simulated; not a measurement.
{"material": "amorphous SiO₂/largely crystalline HfO₂ with an oxide layer of 75% Lu and 25% Zr", "family": "dipole layers between amorphous silica and largely crystalline hafnia", "design": {"dopant": "Lu", "codopant": "Zr", "share": 25}, "added_cations_1e14_per_cm2": {"Lu": 5.44, "Zr": 1.81}, "method": "Learned potentials made this structure. NEP89 quenched the two films, and PET-MAD relaxed them, and then, with every mass set to 25 u, melted the middle of the stack at 5000 K, held it at 3200 K for 4.5 ps, cooled it to 1400 K in 9 ps and then to 100 K, and relaxed it. r²SCAN at 500 eV (PAW, Γ point, dipole correction) then relaxed it for up to 12 steps, towards 0.12 eV/Å. Atoms tagged 0 stayed where the potentials put them, and those tagged 2 moved as one body. The undoped stacks' and crystalline oxides' values were calculated beforehand in the DFT code, with the same PAW files. A threshold shift is the vacuum step of a blank, which is the same stack with a layer of HfO₂, less this stack's.", "check_against_measurements": "This method missed its check: for six elements, differences between mean shifts were 0.32 V off, where 0.25 was allowed and predicting no change gives 0.44. That supports a large change's direction, and not its size. The other quantities are unchecked. No measured shift was compared for Lu. No measured shift was compared for Zr.", "limits": "There is no silicon channel, gate metal or fixed charge, and the layer was put at the interface by hand. The potentials have no explicit long-range electrostatics. PET-MAD's energies favour large dipoles more than r²SCAN's do, so it probably exaggerates differences between layers. The slab's free faces can set its gap. The melt's height is fixed by an assumed volume for each oxide, which the added thickness mostly repeats.", "note": "This is one small glass. Its step scatters from glass to glass by 0.6 to 1.2 V, depending on the layer, so only the mean of many is a prediction. A state's shares are as the DFT code divides it among the atoms, and another division would give other shares.", "zero_of_the_shifts": "The blank only adds HfO₂ to HfO₂, which should shift nothing, yet its vacuum step lies 0.26 ± 0.05 V from that of the stack with no layer, for an unknown cause. So the zero of these shifts is unsure by about that much, and those from the blank were mostly more negative than the measured ones. This layer's mean shift is negative from the blank and positive from the stack with no layer, so the calculation doesn't show which way it moves a threshold.", "threshold_shift_of_all_cells_V": {"mean": -0.255, "standard_error": 0.071, "cells": 127, "mean_from_the_stack_with_no_layer": 0.009}, "r2SCAN": {"vacuum_step_hafnia_less_silica_eV": -2.213, "slab_gap_eV": 3.633, "highest_filled_state_shares": {"O": 0.9, "Si": 0.02, "Hf": 0.0, "Lu": 0.07, "Zr": 0.0}, "lowest_empty_state_shares": {"O": 0.39, "Si": 0.0, "Hf": 0.61, "Lu": 0.0, "Zr": 0.0}, "threshold_shift_V": 1.465, "largest_force_left_eV_per_angstrom": 0.113, "dopants": {"Lu": {"effective_coordination_number": 4.77, "oxygen_bond_angstrom": 2.189, "share_of_its_oxygens_on_Si": 0.57, "share_of_its_oxygens_on_Hf": 0.3}, "Zr": {"effective_coordination_number": 5.02, "oxygen_bond_angstrom": 2.078, "share_of_its_oxygens_on_Si": 0.17, "share_of_its_oxygens_on_Hf": 0.5}}, "Si_O_Si_bridges": 41, "oxygens_on_one_Si": 14, "O_O_bonds": 0}, "structure_from_the_learned_potentials": {"cell_angstrom": [10.5, 10.5, 29.0], "elements": "O Si Si O Si Si O O O O O O O O Si Si O Si O O Si O Si O O O O O O O O O Si Si Si Si O Si O O O O O O O O O Si Si Si O O Si O Si Si Si O O Si O Si O O O O O O O O Si O O O O Hf O Hf Hf O O Hf O O Hf O O O O O O O O O Hf O O O O Hf Hf O Hf Hf Hf O O Hf O Hf O O Hf Hf Hf O Hf O Hf Hf O Hf O O O O O O O O O O O O Hf O O Hf O O Hf Hf O O O O Lu O Lu Lu Lu Zr O O O O Lu O Zr O O O Lu O O", "tags": "001111010100100111101010100001111000001110011111100001000101111000001001212112212111211222221112121212211222212222211212111111122121111222211212111111111111111111111", "positions_angstrom": [[3.792, 8.636, 7.638], [7.759, 6.128, 5.905], [9.551, 9.313, 11.771], [5.464, 9.67, 12.558], [0.268, 8.522, 9.049], [1.253, 0.328, 12.952], [2.529, 9.743, 5.709], [4.178, 5.465, 9.886], [0.84, 8.974, 7.512], [9.68, 7.306, 9.02], [9.82, 1.981, 8.041], [0.315, 0.647, 6.021], [1.628, 8.088, 9.793], [5.934, 2.507, 5.615], [5.158, 8.145, 8.38], [6.652, 0.014, 11.896], [10.366, 2.602, 10.474], [3.172, 1.055, 9.091], [1.632, 1.824, 12.403], [5.305, 6.587, 7.997], [6.079, 10.326, 16.522], [7.894, 6.068, 7.516], [4.609, 6.762, 10.825], [7.062, 10.428, 5.569], [7.616, 2.399, 9.771], [6.581, 5.103, 5.457], [7.075, 1.338, 7.767], [5.059, 8.904, 5.332], [7.426, 7.683, 5.496], [5.2, 8.056, 9.974], [1.904, 9.613, 12.102], [6.118, 0.45, 10.372], [9.162, 2.877, 9.377], [0.003, 4.905, 6.044], [1.467, 10.311, 6.794], [2.9, 5.617, 5.838], [6.392, 8.9, 7.637], [5.436, 4.038, 5.922], [1.64, 4.322, 11.615], [3.289, 7.578, 11.45], [7.959, 9.506, 11.703], [0.161, 3.307, 5.891], [8.515, 2.015, 5.718], [5.451, 6.388, 12.095], [1.857, 0.304, 14.461], [10.116, 0.08, 12.789], [2.541, 2.26, 10.009], [7.191, 6.377, 15.353], [6.307, 1.46, 9.146], [7.073, 1.446, 6.148], [10.377, 5.223, 7.643], [4.625, 1.343, 8.346], [3.629, 8.592, 6.002], [8.916, 4.545, 9.43], [6.535, 8.962, 5.998], [9.963, 1.967, 6.421], [4.356, 5.309, 8.262], [8.337, 5.363, 14.843], [9.2, 5.596, 5.323], [1.394, 2.844, 11.066], [3.246, 10.167, 9.99], [2.576, 8.931, 10.8], [10.107, 9.515, 10.204], [1.372, 5.433, 5.37], [4.016, 4.548, 5.251], [2.956, 5.472, 7.464], [5.168, 4.098, 7.538], [2.117, 0.875, 7.868], [10.026, 8.004, 12.61], [3.246, 7.139, 5.43], [9.157, 5.873, 8.496], [7.17, 1.25, 12.784], [4.277, 7.421, 23.749], [7.986, 7.031, 16.625], [0.779, 10.235, 23.704], [6.022, 0.024, 19.627], [4.284, 9.171, 20.048], [0.779, 3.615, 22.214], [4.279, 8.867, 22.227], [3.944, 2.991, 16.032], [6.031, 5.03, 21.732], [2.695, 5.157, 19.664], [5.693, 5.798, 15.398], [7.285, 7.61, 14.302], [4.278, 3.614, 22.216], [0.747, 1.234, 19.9], [2.441, 1.743, 18.112], [6.031, 10.28, 21.742], [0.778, 4.981, 23.689], [7.776, 10.235, 23.703], [7.781, 4.982, 23.689], [2.529, 5.029, 21.733], [7.791, 3.822, 20.021], [7.418, 10.453, 15.674], [2.514, 0.168, 19.58], [7.776, 2.177, 23.745], [7.722, 6.35, 19.896], [7.776, 7.422, 23.748], [2.85, 4.534, 14.29], [6.028, 6.277, 23.319], [7.808, 7.81, 18.458], [4.276, 2.175, 23.747], [0.779, 8.869, 22.229], [0.638, 2.652, 18.33], [7.763, 2.61, 17.946], [2.529, 2.5, 21.932], [9.529, 7.754, 21.937], [7.778, 8.868, 22.228], [9.527, 10.281, 21.747], [5.99, 5.225, 19.609], [6.028, 7.754, 21.936], [2.528, 10.281, 21.745], [9.528, 6.276, 23.319], [9.527, 1.034, 23.328], [2.528, 6.277, 23.319], [0.758, 9.217, 19.998], [9.343, 5.143, 19.64], [0.778, 2.177, 23.744], [9.487, 0.084, 19.612], [6.028, 1.03, 23.326], [4.275, 6.356, 20.066], [0.673, 8.191, 18.107], [2.079, 6.902, 18.945], [6.26, 9.343, 17.915], [9.59, 1.465, 18.006], [5.926, 1.264, 17.445], [4.365, 1.163, 19.568], [9.527, 2.502, 21.933], [4.282, 10.233, 23.701], [9.831, 6.771, 18.615], [4.279, 4.981, 23.689], [5.895, 6.837, 18.31], [9.366, 4.048, 17.903], [2.539, 9.357, 17.979], [4.053, 7.731, 18.564], [9.529, 5.029, 21.732], [6.026, 2.502, 21.933], [7.777, 3.616, 22.214], [2.529, 7.755, 21.937], [4.285, 3.795, 20.054], [4.319, 2.684, 17.988], [2.528, 1.032, 23.327], [7.727, 9.155, 20.122], [0.778, 7.421, 23.748], [8.119, 2.763, 15.965], [3.333, 4.597, 17.844], [1.911, 5.911, 13.023], [1.037, 3.414, 16.496], [2.118, 2.566, 14.837], [9.644, 7.374, 14.615], [5.3, 7.902, 13.552], [9.778, 4.061, 15.522], [4.761, 9.756, 15.787], [6.092, 3.85, 18.065], [0.351, 5.66, 14.476], [9.377, 9.247, 18.123], [2.748, 8.883, 15.578], [7.652, 1.184, 19.535], [3.833, 5.253, 15.86], [3.522, 7.117, 16.731], [3.236, 7.347, 14.173], [0.792, 4.118, 19.873], [8.434, 1.282, 14.379], [0.656, 8.214, 16.079], [10.264, 2.6, 14.348]]}, "structure_after_r2SCAN": {"cell_angstrom": [10.5, 10.5, 29.0], "elements": "O Si Si O Si Si O O O O O O O O Si Si O Si O O Si O Si O O O O O O O O O Si Si Si Si O Si O O O O O O O O O Si Si Si O O Si O Si Si Si O O Si O Si O O O O O O O O Si O O O O Hf O Hf Hf O O Hf O O Hf O O O O O O O O O Hf O O O O Hf Hf O Hf Hf Hf O O Hf O Hf O O Hf Hf Hf O Hf O Hf Hf O Hf O O O O O O O O O O O O Hf O O Hf O O Hf Hf O O O O Lu O Lu Lu Lu Zr O O O O Lu O Zr O O O Lu O O", "tags": "001111010100100111101010100001111000001110011111100001000101111000001001212112212111211222221112121212211222212222211212111111122121111222211212111111111111111111111", "positions_angstrom": [[3.792, 8.636, 7.638], [7.759, 6.128, 5.905], [9.45, 9.286, 11.607], [5.325, 9.642, 12.404], [0.246, 8.527, 9.009], [1.121, 0.315, 12.828], [2.529, 9.743, 5.709], [4.156, 5.456, 9.878], [0.84, 8.974, 7.512], [9.675, 7.301, 9.026], [9.82, 1.981, 8.041], [0.315, 0.647, 6.021], [1.581, 8.096, 9.794], [5.934, 2.507, 5.615], [5.158, 8.145, 8.38], [6.542, -0.061, 11.755], [10.265, 2.514, 10.449], [3.169, 1.061, 9.075], [1.541, 1.801, 12.287], [5.305, 6.587, 7.997], [5.861, 10.259, 16.18], [7.894, 6.068, 7.516], [4.604, 6.75, 10.804], [7.062, 10.428, 5.569], [7.533, 2.422, 9.757], [6.581, 5.103, 5.457], [7.075, 1.338, 7.767], [5.059, 8.904, 5.332], [7.426, 7.683, 5.496], [5.206, 8.046, 9.968], [1.847, 9.587, 12.071], [6.085, 0.356, 10.233], [9.091, 2.865, 9.352], [0.003, 4.905, 6.044], [1.467, 10.311, 6.794], [2.9, 5.617, 5.838], [6.392, 8.9, 7.637], [5.436, 4.038, 5.922], [1.477, 4.327, 11.391], [3.277, 7.59, 11.401], [7.858, 9.435, 11.591], [0.161, 3.307, 5.891], [8.515, 2.015, 5.718], [5.412, 6.379, 12.087], [1.636, 0.312, 14.361], [9.998, 0.034, 12.645], [2.504, 2.271, 9.952], [6.994, 6.314, 15.044], [6.26, 1.464, 9.107], [7.073, 1.446, 6.148], [10.377, 5.223, 7.643], [4.625, 1.343, 8.346], [3.629, 8.592, 6.002], [8.899, 4.536, 9.418], [6.535, 8.962, 5.998], [9.963, 1.967, 6.421], [4.356, 5.309, 8.262], [8.043, 5.259, 14.455], [9.2, 5.596, 5.323], [1.3, 2.816, 10.944], [3.226, 10.182, 9.982], [2.561, 8.938, 10.766], [10.047, 9.568, 10.087], [1.372, 5.433, 5.37], [4.016, 4.548, 5.251], [2.956, 5.472, 7.464], [5.168, 4.098, 7.538], [2.117, 0.875, 7.868], [9.967, 7.954, 12.38], [3.246, 7.139, 5.43], [9.157, 5.873, 8.496], [7.032, 1.212, 12.595], [4.021, 7.414, 23.383], [7.818, 6.867, 16.354], [0.524, 10.228, 23.338], [5.766, 0.015, 19.267], [4.029, 9.181, 19.708], [0.523, 3.608, 21.848], [4.024, 8.86, 21.861], [3.731, 3.016, 15.69], [5.775, 5.023, 21.367], [2.44, 5.142, 19.295], [5.449, 5.885, 15.118], [7.141, 7.626, 14.092], [4.022, 3.607, 21.85], [0.492, 1.225, 19.55], [2.197, 1.749, 17.766], [5.775, 10.273, 21.377], [0.522, 4.974, 23.323], [7.521, 10.227, 23.338], [7.525, 4.975, 23.323], [2.273, 5.022, 21.367], [7.534, 3.802, 19.68], [7.248, 10.363, 15.409], [2.274, 0.184, 19.22], [7.52, 2.17, 23.379], [7.474, 6.315, 19.548], [7.52, 7.414, 23.382], [2.576, 4.541, 13.968], [5.772, 6.27, 22.953], [7.574, 7.771, 18.126], [4.021, 2.168, 23.381], [0.523, 8.862, 21.864], [0.381, 2.633, 17.981], [7.516, 2.577, 17.574], [2.274, 2.493, 21.566], [9.273, 7.747, 21.572], [7.523, 8.861, 21.862], [9.272, 10.274, 21.382], [5.74, 5.194, 19.251], [5.772, 7.747, 21.57], [2.272, 10.274, 21.379], [9.272, 6.268, 22.953], [9.271, 1.026, 22.962], [2.272, 6.269, 22.953], [0.506, 9.214, 19.652], [9.09, 5.109, 19.283], [0.523, 2.17, 23.378], [9.231, 0.068, 19.242], [5.772, 1.022, 22.96], [4.031, 6.325, 19.735], [0.436, 8.168, 17.811], [1.837, 6.908, 18.662], [6.003, 9.299, 17.584], [9.351, 1.432, 17.637], [5.648, 1.204, 17.06], [4.126, 1.163, 19.211], [9.272, 2.495, 21.568], [4.027, 10.226, 23.335], [9.606, 6.76, 18.332], [4.024, 4.973, 23.324], [5.656, 6.812, 17.976], [9.101, 4.019, 17.552], [2.292, 9.373, 17.631], [3.838, 7.715, 18.274], [9.274, 5.022, 21.366], [5.771, 2.494, 21.567], [7.521, 3.609, 21.849], [2.273, 7.748, 21.571], [4.028, 3.781, 19.695], [4.078, 2.693, 17.618], [2.273, 1.024, 22.961], [7.477, 9.14, 19.769], [0.523, 7.414, 23.382], [7.887, 2.713, 15.626], [3.128, 4.634, 17.486], [1.634, 5.945, 12.741], [0.804, 3.46, 16.198], [1.925, 2.594, 14.572], [9.414, 7.37, 14.362], [5.1, 7.937, 13.495], [9.534, 4.053, 15.189], [4.597, 9.611, 15.394], [5.861, 3.81, 17.718], [0.091, 5.653, 14.224], [9.132, 9.22, 17.775], [2.478, 8.87, 15.325], [7.397, 1.162, 19.16], [3.561, 5.354, 15.49], [3.242, 7.14, 16.478], [3.002, 7.21, 14.024], [0.544, 4.102, 19.514], [8.327, 1.194, 14.142], [0.416, 8.195, 15.782], [10.078, 2.591, 14.056]]}, "run_times": ["melt and quench of 2 cells with the learned potential PET-MAD, 64 runs (165 atoms): 2,137 to 4,841 s each on 4 vCPUs (AMD EPYC, Intel Xeon).", "r²SCAN relaxation, 127 runs (165 atoms): 140 to 736 s each on 16 vCPUs (AMD EPYC, Intel Xeon).", "HSE06 single point, 4 runs (165 atoms): 404 to 910 s each on 16 vCPUs (AMD EPYC, Intel Xeon)."]}